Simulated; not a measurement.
{"property": "how strain changes a hop's barrier", "host": "monoclinic ZrO2", "formula": "ZrO2", "defect": "an interstitial In", "symbol": "In_i", "method": "Plane-wave PAW DFT, in a supercell of 144 sites with one k-point away from Γ, Gaussian smearing of 0.01 eV and no symmetry, at 0 K and without vibrations, dispersion or spin–orbit coupling. The starts are the lowest form and the highest saddle of the lowest path for long-range travel that a search with elastic bands had found in r²SCAN, without strain and with an older build. r²SCAN relaxed the atoms to 0.005 eV/Å without strain, and to 0.01 at each strain of the series. The saddle, to twice those forces, came from a minimum-mode search that tested its curvature and order once but not its ends, and was mostly followed by relaxations across that mode and our own Newton steps along it. HSE06 and PBEsol each moved the atoms again, without strain. Each method has its own lattice and elastic constants, and its cutoff's middle is 570 eV in r²SCAN, 510 eV in HSE06 and 510 eV in PBEsol. Each relaxed cell was searched for lower electronic states. A strained one starts from the unstrained structure and magnetic order, so another form may come lower under strain. Dipoles come from the stress less the perfect supercell's, averaged over the defect's own symmetry. Charged formation energies have Kumagai and Oba's correction, with r²SCAN's static permittivity and its slope in the strain. Their dipoles take the band edge's own slope, in place of the program's estimated offset. A barrier is a plain difference of energies.", "known_error": "This kind missed its check against measurements. The main methods missed five measured migration volumes, all small, by 93% of their mean size on average. Only one was in a host with a gap, germanium, where r²SCAN has the right sign but over twice the size. No saddle's anisotropy was checked. A migration volume can depend on the supercell's size, mostly in oxides and Ge. In r²SCAN a larger supercell changed 13 of 77 migration volumes by over 10% and 0.5 Å³, with a median of 19% among those. Ten of them were among the 32 in oxides, and two among the five in Ge.", "definitions": "Strain and stress are positive in tension. The conventional cell's a lies along x and its b in the plane of x and y, and tensors are listed as xx, yy, zz, yz, xz and xy. The elastic dipole is minus the formation energy's slope in the strain, with the atoms' chemical potentials fixed. The relaxation volume is that energy's slope in the pressure, where 1 Å³ is 6.24 meV/GPa. It's the crystal's change of volume at a fixed number of sites. An atom's listed neighbours are only its nearest, and may leave out bonds that are over about a tenth longer. A charged defect's values depend on where its electrons go, and have the Fermi level tied to the valence band's top unless they name the conduction band. Where a strain splits either edge, dipoles and slopes take its mean. The barrier is the saddle's energy over the lowest form's, which needn't lie beside it, and leaves out the defect's formation. The migration dipole is the saddle's less the mean over the lowest form's orientations, and a positive migration volume means that pressure raises the barrier. Under biaxial strain the crystal is a film on the named plane with a free face, and under uniaxial stress a bar along the named direction with free sides, both by linear elasticity.", "notes": ["Another path's top lay within 0.15 eV of this saddle, and could come lower under strain.", "This charge needn't be the stable one at a given Fermi level.", "The series changes the barrier by more than the margin at which the search met another saddle on this path. No such rival was strained, so at the larger strains this needn't be the barrier to travel.", "Without strain, one such path runs only within one plane, or any equivalent one, and the search found none as low that spreads further."], "host_crystal": {"space_group": "P2_1/c", "a_b_c_Å": {"r²SCAN": [5.153, 5.225, 5.33], "HSE06": [5.15, 5.197, 5.323], "PBEsol": [5.128, 5.211, 5.296]}, "β_in_r²SCAN_degrees": 99.4, "volume_per_atom_Å3": {"r²SCAN": 11.8, "HSE06": 11.71, "PBEsol": 11.63}, "bulk_modulus_GPa": {"r²SCAN": 176, "HSE06": 203, "PBEsol": 170}, "elastic_constants_in_r²SCAN_GPa": {"C11": 320, "C12": 175, "C13": 88, "C15": 48, "C22": 399, "C23": 166, "C25": -6, "C33": 248, "C35": 9, "C44": 86, "C46": -10, "C55": 89, "C66": 130}, "band_gap_eV": {"r²SCAN": 4.15, "HSE06": 5.3, "PBEsol": 3.59}, "gap_under_pressure_meV_per_GPa": {"r²SCAN": 0.8, "HSE06": -3.6, "PBEsol": 6.0}}, "lowest_form": {"charge": 1, "net_spin_μB": 0, "structure_in_r²SCAN": {"point_group_within_0.1_Å": "1", "in_words": "One In lies between the sites, with 2 O at 2.04 to 2.12 Å, 1 O at 2.32 Å, 1 Zr at 2.61 Å and 3 Zr at 2.78 to 2.94 Å. The host's other largest moves are O by 0.43 Å, Zr by 0.35 Å and O by 0.32 Å.", "nearest_atoms_Å": ["In 0.00 0.00 0.00", "O 1.20 -1.61 -0.34", "O 0.87 1.26 -1.46", "O -1.84 -1.20 0.77", "Zr -1.21 0.48 2.26", "O 0.00 2.17 1.60", "Zr -0.68 2.67 -0.43", "Zr 2.60 0.02 -1.11", "Zr -0.69 -2.81 -0.54"]}, "Bader_charges_and_volumes_in_r²SCAN": "In +0.97 e and 13.9 Å³; the perfect host's O -1.34 e and 12.7 Å³; the perfect host's Zr +2.69 e and 10.0 Å³", "elastic_dipole_eV": {"r²SCAN": [17.6, 24.9, 16.4, 2.6, -6.6, -2.1], "HSE06": [18.9, 25.8, 18.2, 2.8, -7.0, -1.9], "PBEsol": [16.1, 23.2, 15.7, 2.2, -6.4, -2.0]}, "relaxation_volume_Å3": {"r²SCAN": 17.3, "HSE06": 16.4, "PBEsol": 17.1}, "relaxation_volume_with_the_Fermi_level_at_the_conduction_band_Å3": {"r²SCAN": 17.4, "HSE06": 15.9, "PBEsol": 18.1}}, "saddle": {"charge": 1, "net_spin_μB": 0, "structure_in_r²SCAN": {"point_group_within_0.1_Å": "1", "in_words": "One In lies between the sites, with 2 O at 2.02 to 2.12 Å, 1 O at 2.35 Å and 3 Zr at 2.71 to 2.83 Å. One Zr lies between the sites, with 4 O at 1.99 to 2.12 Å, 2 O at 2.30 to 2.34 Å and 1 In at 2.71 Å. One O lies between the sites, with 1 Zr at 2.00 Å, 1 Zr at 2.18 Å, 3 O at 2.33 to 2.37 Å and 2 Zr at 2.38 to 2.40 Å. A site of Zr, which in the perfect crystal has 7 neighbours at a mean 2.16 Å, is empty, with 5 O at 2.21 to 2.30 Å and 1 O at 2.60 Å from its middle. A site of O, which in the perfect crystal has 3 neighbours at a mean 2.09 Å, is empty, with 1 Zr at 2.14 Å and 1 Zr at 2.41 Å from its middle. The host's other largest moves are O by 0.34 Å and Zr by 0.34 Å.", "nearest_atoms_Å": ["Zr -0.30 -0.51 -1.17", "O 1.58 -0.22 -0.55", "In -0.56 0.93 1.11", "O -0.05 -2.39 -0.56", "O -2.52 1.14 1.53", "O 0.34 -1.25 -3.00", "O -1.89 0.89 -1.28", "O 0.02 1.33 3.11", "Zr 1.79 1.95 -0.38", "O -0.38 -1.16 2.16", "O -2.22 -1.70 -1.62", "O -2.91 -1.79 1.25", "O 2.90 -1.85 -1.57", "O 0.80 1.27 -2.22", "O 3.47 0.91 -1.38", "Zr 3.82 -0.66 0.12", "Zr 2.27 -0.23 -2.85", "Zr 1.44 -0.39 2.51", "Zr -1.85 2.58 3.01"]}, "Bader_charges_and_volumes_in_r²SCAN": "In +0.83 e and 16.6 Å³; Zr +2.47 e and 10.2 Å³; O -1.28 e and 9.9 Å³", "elastic_dipole_eV": {"r²SCAN": [19.4, 30.2, 27.4, 5.1, -0.1, -12.0], "HSE06": [19.9, 30.3, 29.1, 5.0, -0.7, -12.4], "PBEsol": [18.8, 29.6, 26.7, 4.6, 0.5, -10.8]}, "relaxation_volume_Å3": {"r²SCAN": 21.9, "HSE06": 20.3, "PBEsol": 21.9}, "relaxation_volume_with_the_Fermi_level_at_the_conduction_band_Å3": {"r²SCAN": 22.0, "HSE06": 19.7, "PBEsol": 22.8}}, "hop": {"largest_moves_between_its_ends": "In by (-2.2, -3.0, -1.0) Å and Zr by (1.0, 0.3, -1.4) Å", "barrier_eV": {"r²SCAN": 2.1, "HSE06": 2.11, "PBEsol": 2.04}, "migration_dipole_eV": {"r²SCAN": [1.8, 5.3, 10.9, 5.1, 6.5, -12.0], "HSE06": [1.0, 4.5, 11.0, 5.0, 6.4, -12.4], "PBEsol": [2.7, 6.4, 11.0, 4.6, 6.9, -10.8]}, "migration_volume_Å3": {"r²SCAN": 4.6, "HSE06": 3.9, "PBEsol": 4.7}, "slopes_of_the_barrier": {"meV_per_%_of_biaxial_strain": {"(0 0 1)": {"r²SCAN": 63, "HSE06": 75, "PBEsol": 39}}, "meV_per_%_of_strain_under_uniaxial_stress": {"[1 0 0]": {"r²SCAN": 47, "HSE06": 55, "PBEsol": 47}}}, "classical_rates_with_an_assumed_prefactor_of_1e13_per_s": {"at_400_°C": {"log10_of_hops_per_s": {"r²SCAN": -2.7, "HSE06": -2.8, "PBEsol": -2.3}, "factor_at_1_GPa_of_pressure": {"r²SCAN": 0.61, "HSE06": 0.66, "PBEsol": 0.6}, "range_of_the_methods_in_decades": 0.5}}}, "agreement_of_the_methods": "Each of the defect's volumes and slopes has 3 methods. Of the 7 that aren't close to zero, they agree on every sign, and their range is a median 13% of the largest size.", "series_in_r²SCAN": {"hydrostatic_pressure": {"volume_change_%": [-1.5, 0.0, 1.5], "pressure_GPa": [2.44, 0.0, -2.84], "lowest_form": {"mean_distance_from_In_to_its_2_nearest_O_Å": [2.073, 2.076, 2.079]}, "saddle": {"mean_distance_from_In_to_its_2_nearest_O_Å": [2.056, 2.07, 2.086]}, "barrier_eV": [2.182, 2.1, 2.031]}, "biaxial_strain_on_(0 0 1)": {"strain_%": [-2.0, -1.0, 0.0, 1.0, 2.0], "stress_GPa": [-7.99, -4.03, 0.0, 3.92, 7.67], "volume_change_per_unit_strain": 0.99, "lowest_form": {"mean_distance_from_In_to_its_2_nearest_O_Å": [2.089, 2.081, 2.076, 2.074, 2.074]}, "saddle": {"mean_distance_from_In_to_its_2_nearest_O_Å": [2.085, 2.075, 2.07, 2.066, 2.063]}, "barrier_eV": [1.925, 2.025, 2.1, 2.153, 2.181]}, "uniaxial_stress_along_[1 0 0]": {"strain_%": [-1.0, 0.0, 1.0], "stress_GPa": [-2.08, 0.0, 2.22], "volume_change_per_unit_strain": 0.52, "lowest_form": {"mean_distance_from_In_to_its_2_nearest_O_Å": [2.078, 2.076, 2.074]}, "saddle": {"mean_distance_from_In_to_its_2_nearest_O_Å": [2.064, 2.07, 2.076]}, "barrier_eV": [2.054, 2.1, 2.146]}}, "run_times": ["r²SCAN relaxation and search for lower states of the perfect supercell, in the DFT code (144 atoms): 147 s on 8 vCPUs (AMD EPYC).", "r²SCAN relaxation and search for lower states, in the DFT code (145 atoms): 1,303 s on 8 vCPUs (Intel Xeon).", "r²SCAN relaxations and searches for lower states under strain of the perfect supercell, in the DFT code, 3 runs (144 atoms): 333 to 593 s each on 8 vCPUs (AMD EPYC).", "r²SCAN relaxations and searches for lower states under strain, in the DFT code (145 atoms): 13,845 s on 8 vCPUs (Intel Xeon).", "r²SCAN saddle search and search for lower states, in the DFT code (145 atoms): 893 s on 8 vCPUs (AMD EPYC).", "r²SCAN saddle searches and searches for lower states under strain, in the DFT code (145 atoms): 1,746 s on 8 vCPUs (AMD EPYC).", "HSE06 relaxation and search for lower states of the perfect supercell, in the DFT code (144 atoms): 37 s on one H200.", "HSE06 relaxation and search for lower states, in the DFT code (145 atoms): 45 s on one H100.", "HSE06 saddle search and search for lower states, in the DFT code (145 atoms): 34 s on one H100.", "PBEsol relaxation and search for lower states of the perfect supercell, in the DFT code (144 atoms): 89 s on 8 vCPUs (AMD EPYC).", "PBEsol relaxation and search for lower states, in the DFT code (145 atoms): 155 s on 8 vCPUs (AMD EPYC).", "PBEsol saddle search and search for lower states, in the DFT code (145 atoms): 143 s on 8 vCPUs (AMD EPYC)."]}